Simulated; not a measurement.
{"formula": "C12H16K2N12O16Zn", "space_group": "C2/m", "property": "dielectric response", "method": {"name": "r²SCAN perturbation theory for the field, and r²SCAN+rVV10 finite displacements for the vibrations, at 0 K", "program": "dft"}, "notes": ["Harmonic stretches of bonds to H lie several per cent above the real ones.", "Any group that turns in the real crystal, and would add to the static permittivity, is held here in one orientation.", "The indices and the reflectance, at normal incidence, hold well below the gap and above the vibrations, and the polarisability is by Clausius and Mossotti's relation. A single permittivity is a mean over directions, and the single index and the reflectance follow from the mean electronic permittivity. The principal indices are listed lowest first, and the birefringence is their spread.", "Tensors have x along a and y in the plane of a and b, and a Born tensor is that of the atom at its site's listed position, with a row for each direction of the field. An element's sites are numbered in the structure's order.", "The listed frequencies are harmonic, at Γ and transverse, with each degenerate set given once. Stability away from Γ wasn't calculated.", "The remaining notes are on the crystal's structure and ground state.", "The gap in r²SCAN+rVV10 is typically 20 to 30% too narrow, by our tests."], "values": {"static_permittivity": 4.97, "electronic_permittivity": 2.63, "ionic_permittivity": 2.34, "refractive_index": 1.62, "principal_refractive_indices": [1.449, 1.673, 1.732], "birefringence": 0.284, "reflectance_below_the_gap": 0.056, "electronic_polarisability_Å3_per_formula_unit": 46.9, "static_permittivity_tensor": [[5.76, 0, -0.33], [0, 5.16, 0], [-0.33, 0, 3.99]], "electronic_permittivity_tensor": [[3.0, 0, -0.01], [0, 2.8, 0], [-0.01, 0, 2.1]], "born_charges_e": [{"site": "K", "mean": 1.37, "tensor": [[1.38, 0, 0.12], [0, 1.65, 0], [0.07, 0, 1.08]]}, {"site": "Zn", "mean": 2.2, "tensor": [[1.53, 0, -0.3], [0, 2.81, 0], [-0.2, 0, 2.25]]}, {"site": "C1", "mean": 1.8, "tensor": [[2.22, 0, 0.09], [0, 2.59, 0], [0.06, 0, 0.6]]}, {"site": "C2", "mean": 1.83, "tensor": [[2.24, 0, 0.07], [0, 2.67, 0], [-0.01, 0, 0.58]]}, {"site": "C3", "mean": 1.78, "tensor": [[2.94, -0.12, 0.04], [0.04, 1.83, 0], [-0.15, 0.05, 0.56]]}, {"site": "C4", "mean": 1.77, "tensor": [[2.94, -0.12, 0.13], [0.15, 1.79, 0.02], [0.1, 0, 0.59]]}, {"site": "O1", "mean": -1.22, "tensor": [[-0.98, 0, 0.02], [0, -2.11, 0], [0.04, 0, -0.56]]}, {"site": "O2", "mean": -1.23, "tensor": [[-0.87, 0, -0.11], [0, -2.14, 0], [-0.03, 0, -0.67]]}, {"site": "O3", "mean": -1.14, "tensor": [[-0.78, 0, 0.26], [0, -1.63, 0], [0.17, 0, -1.02]]}, {"site": "O4", "mean": -1.17, "tensor": [[-0.85, 0, -0.01], [0, -1.67, 0], [-0.05, 0, -0.99]]}, {"site": "O5", "mean": -1.48, "tensor": [[-2.48, 0.41, 0.04], [0.26, -1.23, -0.17], [0.11, -0.19, -0.73]]}, {"site": "O6", "mean": -1.4, "tensor": [[-2.53, 0.31, -0.05], [0.16, -0.99, 0.02], [-0.08, 0.02, -0.68]]}, {"site": "N1", "mean": -1.48, "tensor": [[-2.57, 0, -0.04], [0, -1.24, 0], [-0.05, 0, -0.63]]}, {"site": "N2", "mean": -1.55, "tensor": [[-2.52, 0, 0.08], [0, -1.31, 0], [0.05, 0, -0.82]]}, {"site": "N3", "mean": -1.24, "tensor": [[-1.68, 0.17, -0.04], [0.29, -1.65, 0.01], [0.03, -0.02, -0.41]]}, {"site": "N4", "mean": -1.23, "tensor": [[-1.64, 0.2, -0.04], [0.25, -1.59, 0.02], [-0.01, 0.04, -0.45]]}, {"site": "H1", "mean": 0.6, "tensor": [[0.22, 0.06, -0.1], [-0.04, 1.02, -0.4], [0.01, -0.36, 0.55]]}, {"site": "H2", "mean": 0.68, "tensor": [[1.37, 0.61, -0.05], [0.39, 0.28, 0], [-0.02, 0, 0.39]]}, {"site": "H3", "mean": 0.72, "tensor": [[1.46, 0.63, 0], [0.42, 0.29, 0.02], [0.02, 0.03, 0.39]]}, {"site": "H4", "mean": 0.65, "tensor": [[0.38, -0.23, -0.09], [-0.15, 1.15, 0.37], [-0.07, 0.35, 0.44]]}], "infrared_active_frequencies_cm-1": [64, 72, 80, 91, 103, 110, 119, 129, 130, 134, 137, 140, 159, 163, 169, 175, 187, 188, 217, 221, 240, 248, 256, 280, 290, 318, 329, 419, 427, 474, 484, 557, 562, 563, 569, 640, 663, 694, 700, 707, 711, 754, 765, 768, 769, 770, 779, 799, 840, 851, 881, 888, 891, 924, 936, 993, 1004, 1094, 1103, 1105, 1123, 1244, 1265, 1379, 1415, 1461, 1468, 1487, 1488, 1489, 1497, 1590, 1618, 1642, 1662, 1675, 1724, 1736, 1759, 3090, 3133, 3137, 3189, 3357, 3381, 3399, 3451], "permittivity_that_each_adds": [0.05, 0.06, 0.14, 0.17, 0.1, 0.01, 0.17, 0.06, 0.02, 0.04, 0.08, 0.03, 0.01, 0.3, 0.05, 0.16, 0.02, 0.0, 0.0, 0.0, 0.01, 0.01, 0.0, 0.06, 0.0, 0.01, 0.01, 0.04, 0.07, 0.01, 0.01, 0.07, 0.04, 0.01, 0.01, 0.0, 0.05, 0.0, 0.0, 0.0, 0.0, 0.0, 0.03, 0.0, 0.01, 0.0, 0.03, 0.0, 0.0, 0.0, 0.03, 0.0, 0.01, 0.0, 0.0, 0.0, 0.0, 0.0, 0.0, 0.0, 0.0, 0.0, 0.0, 0.0, 0.04, 0.0, 0.01, 0.0, 0.02, 0.0, 0.01, 0.0, 0.04, 0.02, 0.05, 0.0, 0.01, 0.0, 0.03, 0.03, 0.01, 0.03, 0.01, 0.0, 0.01, 0.0, 0.02], "other_optical_frequencies_cm-1": [62, 95, 95, 107, 121, 124, 127, 130, 138, 140, 143, 159, 165, 168, 170, 188, 200, 202, 203, 226, 237, 256, 256, 266, 275, 289, 320, 415, 416, 451, 459, 547, 548, 563, 564, 585, 641, 694, 696, 703, 708, 754, 756, 763, 769, 772, 786, 796, 838, 840, 854, 867, 876, 895, 901, 991, 995, 1088, 1099, 1119, 1136, 1246, 1267, 1385, 1430, 1455, 1479, 1488, 1490, 1496, 1500, 1620, 1643, 1648, 1672, 1689, 1702, 1743, 1796, 3073, 3088, 3122, 3132, 3364, 3369, 3405, 3419], "highest_polar_longitudinal_frequency_cm-1": 3490}, "structure": {"cell": {"a": 11.671, "b": 15.881, "c": 6.767, "beta": 117.34}, "sites": [["K", "4i", 0.3541, 0, 0.1302], ["Zn", "2a", 0, 0, 0], ["C", "4g", 0, 0.3153, 0], ["C", "4h", 0, 0.3179, 0.5], ["C", "8j", 0.1021, 0.1841, 0.5092], ["C", "8j", 0.1042, 0.1808, 0.0151], ["O", "4g", 0, 0.3924, 0], ["O", "4h", 0, 0.3949, 0.5], ["O", "4i", 0.0921, 0, 0.7892], ["O", "4i", 0.1777, 0, 0.2976], ["O", "8j", 0.1983, 0.1474, 0.516], ["O", "8j", 0.2026, 0.1459, 0.0296], ["N", "4g", 0, 0.1376, 0], ["N", "4h", 0, 0.1413, 0.5], ["N", "8j", 0.1011, 0.2709, 0.5109], ["N", "8j", 0.1011, 0.2681, 0.0128], ["H", "8j", 0.0625, 0.0493, 0.6906], ["H", "8j", 0.1787, 0.2996, 0.0134], ["H", "8j", 0.1783, 0.3027, 0.5101], ["H", "8j", 0.1865, 0.0498, 0.3898]], "relaxed_in": "r²SCAN+rVV10", "starting_structure": "a measured one from the Crystallography Open Database"}, "ground_state": {"method": "r²SCAN+rVV10", "program": "dft", "energy_above_hull_meV_per_atom": 0, "magnetic_order": "none"}, "notes_on_the_results": {"notes": ["Of the 2.34 that the ions add to the mean permittivity, 0.30 comes from the vibration at 163 cm⁻¹ (kinetic energy 35% Zn, 30% K and 16% O). The lowest vibration that adds 0.1 or more is at 80 cm⁻¹ (40% O, 25% N and 22% C), and adds 0.14. The polar vibrations' mean frequency, weighted by what each adds and taken over inverse squares, is 144 cm⁻¹. That leaves out those under 72 cm⁻¹, which together add only 0.05.", "The lowest optical vibration's kinetic energy is 59% O, 22% N and 17% C, and the highest one's 92% H.", "The structure's symmetry forbids piezoelectricity."], "on_the_method": {"known_error": "In our tests against measurements, in r²SCAN, electronic permittivities of main-group and closed-shell compounds were typically 4% too high (65 crystals), and static ones under 20 were 4% off (85, mostly measured at room temperature), but no tested crystal was molecular or hydrogen-bonded."}}, "run_times": {"this_property": ["r²SCAN+rVV10 finite-difference Γ-point phonons with their ground state (59 atoms, 24 k-points): 21 min on 16 vCPUs (Intel Xeon).", "r²SCAN DFPT permittivity and Born charges with their ground state (59 atoms, 24 k-points, further k-points of its own for the field's response): 25 s on 16 vCPUs (Intel Xeon).", "Together these used 5.8 vCPU-hours."]}}